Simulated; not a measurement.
{"formula": "Ba2Sr3As4", "space_group": "P2_1/c", "property": "point defect", "of": {"defect": "interstitial H"}, "method": {"name": "HSE06 supercell at one k-point, with the atoms held where r²SCAN+rVV10 left them after a search in PBEsol, and corrected for its size", "program": "VASP 6.6.1, with our DFT code for the band gap and the permittivities, and pydefect 0.10.1 for the correction", "known_error": "Hydrogen's levels were 0.09 eV from measured ones on average in eight semiconductors."}, "notes": ["Charges from +1 to −1 were calculated, in a supercell of 54 atoms whose images lie 11.8 Å apart. There, at one k-point, VASP relaxed 13 defect structures with PBEsol, and then, with r²SCAN+rVV10, the best at each charge that the defect held. A relaxation stops, often at its first step in the second functional, once it is predicted to gain under 4 meV more in the first or 8 meV in the second, and that gain is counted. One that runs out of steps may have up to 50 meV left. The size correction (after Kumagai and Oba) uses a static permittivity of 18 to 21 by axis.", "Only a few of its possible places were calculated, so a lower one may have been missed. Only the nearest neighbours are listed, so longer bonds may be left out."], "caution": "Some of these results are doubtful; see the notes after them.", "values": {"host_band_gap_eV": 1.29, "stable_charges": null, "transition_levels": [{"charges": "+1/-1", "above_valence_band_eV": null, "below_conduction_band_eV": null}]}, "structure": {"cell": {"a": 8.911, "b": 8.352, "c": 8.284, "beta": 114.13}, "sites": [["Ba", "4e", 0.3058, 0.1785, 0.4529], ["Sr", "2a", 0, 0, 0], ["Sr", "4e", 0.2854, 0.6516, 0.288], ["As", "4e", 0.003, 0.1085, 0.6097], ["As", "4e", 0.3954, 0.5349, 0.6785]], "relaxed_in": "r²SCAN+rVV10", "starting_structure": "a guess, made by putting other elements into another crystal's structure, and relaxing or resizing it with learned potentials"}, "ground_state": {"method": "r²SCAN+rVV10", "program": "our DFT code", "energy_above_hull_meV_per_atom": 0, "magnetic_order": "none"}, "notes_on_the_results": {"notes": ["VASP then ran HSE06 on two of the defect's structures and on the perfect cell, with the atoms held. Those are the states that were stable in r²SCAN or might become so, and the hybrid hasn't tested any other charge. The valence-band top is the perfect cell's highest level, moved by r²SCAN's step from its k-point to the true top, and the gap of 1.3 eV is HSE06's by our DFT code.", "As the Fermi level rises through the gap, the defect's charge seems to go from +1 to −1. (+1/−1) isn't settled: at a charge of 0, its hole might trap itself in so polar a crystal, and no distortion that would trap it was calculated. Whatever that state's energy, the charges +1 and −1 cross 0.61 eV above the valence-band top and 0.67 eV below the conduction-band bottom, so the acceptor level is at least that deep. The charge of +1 may not be stable at all, since the state at a charge of 0 may lie lower.", "Counting from the valence-band top, the study from r²SCAN+rVV10's energies, in the same gap, has (+1/−1) unsettled at 0.56 eV.", "At a charge of +1, it has 1 As at 1.57 Å. At a charge of −1, it has 1 As at 1.65 Å.", "The remaining notes are on the crystal's structure and ground state.", "At its size, the gap in r²SCAN+rVV10 is typically 20 to 40% too narrow, by our tests, and can be under half the real one."]}, "run_times": {"this_property": ["Our DFT code, r²SCAN single point (18 atoms, 16 k-points): 13 s on 4 vCPUs (Intel Xeon).", "Our DFT code, r²SCAN single point (18 atoms, 72 k-points): 20 s on 16 vCPUs (Intel Xeon).", "Our DFT code, r²SCAN single point with band energies, 4 runs (18 atoms, 16 k-points): from 10 s (bands at 20 k-points) to 20 s (bands at 55 k-points) on 16 vCPUs (Intel Xeon), summing to 61 s.", "Our DFT code, r²SCAN single point with band energies, 3 runs (18 atoms): from 24 s (16 k-points, bands at 5 k-points) to 43 s (36 k-points, bands at 4 k-points) on 4 vCPUs (Intel Xeon), summing to 92 s.", "Our DFT code, HSE06 single point with band energies (18 atoms, 36 k-points, bands at 7 k-points): 10 min on 32 vCPUs (Intel Xeon).", "Our DFT code, r²SCAN DFPT Γ-point phonons, permittivity and Born charges with their ground state (18 atoms, 40 k-points, 192-point k-mesh for the field's response in a reduced basis): 27 min on 16 vCPUs (Intel Xeon).", "pydefect, finite-size charge corrections, 15 runs: 2 to 3 s each on 4 vCPUs (AMD EPYC), summing to 35 s.", "Its runs, timed or not, include those on the perfect crystal, and the semilocal search for the defect's structures."]}}